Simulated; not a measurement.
{"step": "SiCl2I2* → SiClI2* + Cl*", "face": "ZrSi₂(021)", "about": "Part of a network of reactions for the thermal atomic layer deposition of ZrSi2 on itself. The slab was cut from the crystal at rev-vdW-DF2's lattice (a = 3.698, b = 14.789, c = 3.674 Å), and is 8.9 Å thick, with its lowest 56% of atoms held and Si outermost. In rev-vdW-DF2 it had the lowest surface energy, by only 2.8%, of 36 endings of 9 low-index faces that aren't polar, each in its smallest cell, at chemical potentials midway between those of the film's equilibria with its two neighbouring solids. In rev-vdW-DF2's tests of this slab with Cl, CO and an adatom, a finer k-mesh than the energies' moved an energy of adsorption by up to 0.02 eV (1.3%), a wider cell (where the site was the same) by 0.03 eV (2.3%), and more held layers by 0.10 eV (7.1%), where the percentages are of those energies' mean size. By rev-vdW-DF2's static energies this ending would take up more Si even at the film's Si-poor limit, so a lone fragment here binds to a face that would probably be partly covered.", "method": "Plane-wave PAW DFT in our DFT code. rev-vdW-DF2 made the structures and vibrations, from starts that learned potentials proposed, and r²SCAN+rVV10, optB88-vdW and RPBE are single points on those structures. optB88-vdW is close kin to rev-vdW-DF2, so their agreement shows little, and RPBE has no dispersion, so it binds large fragments too weakly. A star marks what is adsorbed. Each fragment is alone in its cell on a clean face, where a film that grows is crowded and rough. Energies are electronic, with no zero-point energy unless they say so. The slab is Zr18Si36, with its lowest 30 atoms held, in a cell of 0.92 nm² by 27.5 Å, with a dipole correction. Its k-mesh is 2×2 shifted for structures and 3×3 for energies, which are extrapolated from a Gaussian smearing of 0.2 eV. Each energy had a search for lower electronic states. rev-vdW-DF2's also tested for a magnet, and the other methods have spin only where it found one. Wavenumbers are with the slab held still, so by the reduced mass the stretch of a bond to one of its atoms is too low, by up to about half where that atom is much the lighter. Reactants and products are each at their lowest found, and apart, from runs that aren't among those timed here. For a metal complex that any cycle doses, a whole silane, H2, O2, O3 and N2O, that is only among the forms in which it lands from the gas. Free molecules and solids were relaxed in rev-vdW-DF2 too, in cells and meshes of their own, and each method has one cutoff for them and the slab. Atoms count as bonded within 1.22 times the sum of their covalent radii plus 0.1 Å, and hollows of different stacking aren't told apart.", "search": "The learned potential PET-MAD began 36 scans and 80 guesses with the bonds half made, and refined the lowest. Another learned potential climbed from 32 copies of the lowest tops. DFT tried 1 of the lowest paths, and a lower one may exist. Moves between sites and conformers are taken to be faster than the step. One calculator jumped between all these structures, which is the likely cause of any warning on its trajectory's energy.", "known_errors": ["Against 15 barriers of small molecules on Ru, Rh, Ir and NiAl, derived from measurements (three are those of functionals that match molecular beams, one of them RPBE), the mean absolute error was 0.41 eV (46% of the mean size) in rev-vdW-DF2, 0.50 (55%) in r²SCAN+rVV10, 0.35 (39%) in optB88-vdW and 0.16 (18%) in RPBE. On average rev-vdW-DF2 put the 7 from the gas 0.56 eV (77%) too low, the 5 splittings on the surface 0.29 eV (31%) too low and the 3 recombinations 0.28 eV (22%) too high. In rev-vdW-DF2, 29 differences between them of over 0.2 eV (0.87 on average) were 58% off, and 86% had the right sign. So rev-vdW-DF2 missed our pass mark (0.2 eV and 25%, with differences under 50% off and 85% right in sign). RPBE met it. Trends between faces are barely tested. No measured case had a halogen, a precursor or a large ligand, or was on Mo or a silicide.", "A random 162 steps were searched again on PET-MAD alone, about three times as hard and from another seed. In rev-vdW-DF2 its top was over 0.1 eV lower (about 14% of a typical barrier) in 24, and that much higher in 11. Only 10 of the lower ones were converged saddles that lead to the products, and those were at most 0.5 eV lower.", "As a test of the program alone, VASP made r²SCAN+rVV10 single points on the same structures for 1099 steps of smaller fragments without spin. Its barriers differed from our DFT code's by a mean 0.004 eV (0.6% of their mean size), and by at most 0.03."], "outcome": "On the lowest proposed path DFT couldn't converge this step's saddle, so the barrier is only an estimate, which may be too high or too low. The top is no stationary point: DFT relaxed it with its reacting coordinates held where PET-MAD's path was highest, and with springs on any other bond within the adsorbate that was about to part. Its distances from the slab were held too, as a first relaxation slid away from that point or was otherwise unsound. ", "reaction_energy_eV": {"rev-vdW-DF2": -1.56, "r²SCAN+rVV10": -1.8, "optB88-vdW": -1.55, "RPBE": -1.33, "range": "0.47 eV, 30% of their mean size (0.25 eV without RPBE)", "signs": "agree"}, "in_rev-vdW-DF2": {"apart": {"SiCl2I2*": "I to 1 Si and 1 Zr (×2)", "Cl*": "Cl to 1 Si and 1 Zr", "SiClI2*": "Si to 1 Si; I to 1 Zr (×2)"}, "at_the_top": {"bonds_to_the_slab_Å": {"I5–Si(s)": [2.96], "I5–Zr(s)": [2.98]}, "own_bonds_Å": {"Cl1–Si2": 2.06, "Si2–Cl3": 2.12, "Si2–I4": 2.51, "Si2–I5": 2.69}, "bader_charge_e": -0.31, "bader_charges_e": {"Cl1": -0.72, "Si2": 1.75, "Cl3": -0.72, "I4": -0.37, "I5": -0.25}, "work_function_eV": {"clean": 4.95, "with_it": 5.09}, "d_band_centre_of_the_bonded_atoms_when_clean_eV": 1.31, "largest_move_of_a_slab_atom_Å": 0.17, "wavenumbers_cm-1": "22i 6 23 33 40 53 65 91 99 109 128 202 340 436 521", "structure_Å": "Cl1 0.00 0.00 5.14; Si2 -0.52 0.17 3.15; Cl3 -1.93 -1.37 2.80; I4 -1.71 2.37 2.90; I5 1.75 -0.32 1.80; Zr(s) 1.09 0.44 -1.00; Si(s) 3.42 -1.08 -0.51"}}, "notes": ["SiCl2I2* is taken as it lands from the gas, with no full bond from its Si to the slab. A form with one may be much lower, and may be the one in which it lands on another face.", "In RPBE the reactant lies above the free molecule at this structure, so that method's rates here mean little."], "run_times": ["a search for a fragment's poses with the learned potential PET-MAD (59 atoms): 295 s on 16 vCPUs (AMD EPYC).", "a search for a step's saddles with the learned potential PET-MAD (59 atoms): 3,736 s on 16 vCPUs (Intel Xeon).", "rev-vdW-DF2 search for a saddle and its ends in our DFT code, with the learned potential PET-MAD choosing the steps (59 atoms): 3,025 s on 16 vCPUs (Intel Xeon).", "rev-vdW-DF2 relaxation of a slab in our DFT code (54 atoms): 18 s on 16 vCPUs (AMD EPYC).", "rev-vdW-DF2 single point on a slab in our DFT code, with a search for lower electronic states, 3 runs (54 to 59 atoms): 10 to 330 s each on 16 vCPUs (AMD EPYC, Intel Xeon).", "r²SCAN+rVV10 single point on a slab in our DFT code, with a search for lower electronic states, 2 runs (54 to 59 atoms): 92 to 227 s each on 16 vCPUs (AMD EPYC, Intel Xeon).", "optB88-vdW single point on a slab in our DFT code, with a search for lower electronic states, 2 runs (54 to 59 atoms): 24 to 75 s each on 16 vCPUs (AMD EPYC, Intel Xeon).", "RPBE single point on a slab in our DFT code, with a search for lower electronic states, 2 runs (54 to 59 atoms): 24 to 42 s each on 16 vCPUs (AMD EPYC, Intel Xeon).", "searches for saddles and their ends with a learned potential, and not DFT (59 atoms): 21 s on one shared H100.", "rev-vdW-DF2 relaxation of a held top in our DFT code, with the learned potential PET-MAD choosing the steps (59 atoms): 40 s on 16 vCPUs (AMD EPYC).", "rev-vdW-DF2 force constants of an adsorbate by finite differences in our DFT code (59 atoms): 527 s on 16 vCPUs (Intel Xeon)."]}